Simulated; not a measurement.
{"formula": "NpCuPO", "space_group": "P4/nmm", "property": "Bader charges", "method": {"name": "r²SCAN, with Bader's analysis of the density", "program": "our DFT code", "known_error": "In our tests on over 100 crystals, our DFT code's and VASP's mean charges of an element differed by 0.01 e in the median, and by about 0.3 e at most, in perchlorates, where our DFT code's match a calculation with all the electrons."}, "notes": ["A Bader charge is not an oxidation state: in a salt it's usually smaller, and in an alloy it also counts how the atoms share the space.", "Our own script averages the atoms' charges, and gives any maximum of the density on a bond between two like atoms of a non-metal or metalloid to those atoms.", "Electrons between the atoms, as in an electride, count as an atom's unless the density has a maximum there.", "The values leave out spin–orbit coupling.", "The remaining notes are on the crystal's structure and ground state.", "A partly filled 5f shell has several states in r²SCAN, and a calculation can end in one that is up to 0.1 eV per atom above the lowest, with another gap and another ranking of the magnetic orders. In our tests, r²SCAN's volumes for metals with moments on uranium, plutonium or americium ran from 6% too small to 15% too large.", "The ground state's moments on neptunium are the spins alone, without the orbital moments that spin–orbit coupling brings. The real moments on neptunium, and their order, may be quite different, and in many such metals they vanish.", "DFT can miss strong correlation in the 5f bands of neptunium, so the real states at the Fermi level may be quite different.", "r²SCAN can give a metal moments that are too large, or that the real one lacks, and can choose the wrong order."], "caution": "The crystal's structure or ground state is in some doubt; see the notes after the results.", "values": {"mean_charges_e": {"Np": 2.12, "Cu": 0.23, "P": -1.08, "O": -1.27}, "mean_basin_volumes_Å3": {"Np": 17.2, "Cu": 11.8, "P": 19.6, "O": 10.7}}, "structure": {"origin_choice": 2, "cell": {"a": 3.797, "c": 8.231}, "sites": [["Np", "2c", 0.25, 0.25, 0.3397], ["Cu", "2a", 0.75, 0.25, 0], ["P", "2c", 0.25, 0.25, 0.8283], ["O", "2b", 0.75, 0.25, 0.5]], "relaxed_in": "r²SCAN", "starting_structure": "a measured one from the Crystallography Open Database"}, "ground_state": {"method": "r²SCAN", "program": "our DFT code", "energy_above_hull_meV_per_atom": 0, "magnetic_order": "antiferromagnetic"}, "notes_on_the_results": {"notes": ["The remaining notes are on the crystal's structure and ground state.", "A distortion to a lower symmetry strains the crystal by up to 0.4% and shifts atoms by up to 0.02 Å, which is averaged out in the structure that is given.", "The ground state's bands, in r²SCAN, touch or overlap only slightly, and that functional can close a real gap."]}, "run_times": {"this_property": ["Our DFT code, r²SCAN single point with Bader charges (16 atoms, 396 k-points, spin-polarised): 2.8 min on 16 vCPUs (AMD EPYC)."]}}